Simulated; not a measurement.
{"formula": "Zn4MnSe5", "space_group": "P3m1", "property": "refractive index and optical absorption", "method": {"name": "r²SCAN by independent particles, moved to HSE06's gap, without excitons, local fields, phonons or spin–orbit coupling", "program": "dft", "known_error": "We have no test on magnets, and in our tests on 54 other crystals with direct gaps over 1.2 eV, it missed the refractive index measured below the gap by 3% on average."}, "notes": ["In a magnet one shift for all transitions is crude, and those within an ion's own shell, which colour many such crystals, are missing. Its magnetic order, with its orbitals, has less symmetry than the given structure, and so adds to any difference between polarisations. Domains, or warmth, would average that part out.", "The onsets share the error of HSE06's gap. In our tests on eight chalcogenides of divalent manganese, HSE06 missed the measured gap by 0.3 eV on average, and was about 1 eV too narrow in the one oxide.", "The remaining notes are on the crystal's structure and ground state.", "A non-collinear magnetic order, of which none was calculated, may be lower.", "r²SCAN can choose the wrong magnetic order, or give one to a crystal that really has none."], "caution": "Some of these results are doubtful; see the notes after them.", "values": {"refractive_index_at_long_wavelengths": 2.42, "electronic_permittivity": 5.85, "refractive_index_at_589_nm": 2.57, "birefringence_at_long_wavelengths": 0.019, "birefringence_at_589_nm": 0.022, "abbe_number": null, "onset_of_direct_absorption_at_1_per_μm_eV": 2.76, "onset_above_band_gap_eV": 0.41, "onset_of_direct_absorption_at_10_per_μm_eV": 3.61, "direct_absorption_at_589_nm_per_μm": 0, "efficiency_of_an_ideal_solar_cell_0.5_μm_thick_by_direct_absorption_percent": 8.2}, "structure": {"cell": {"a": 4.018, "c": 33.198}, "sites": [["Zn", "1a", 0, 0, 0], ["Zn", "1a", 0, 0, 0.1973], ["Zn", "1a", 0, 0, 0.3947], ["Zn", "1a", 0, 0, 0.5921], ["Zn", "1a", 0, 0, 0.7961], ["Zn", "1b", "1/3", "2/3", 0.0986], ["Zn", "1b", "1/3", "2/3", 0.296], ["Zn", "1b", "1/3", "2/3", 0.4935], ["Mn", "1b", "1/3", "2/3", 0.6936], ["Mn", "1b", "1/3", "2/3", 0.8975], ["Se", "1a", 0, 0, 0.1232], ["Se", "1a", 0, 0, 0.3206], ["Se", "1a", 0, 0, 0.518], ["Se", "1a", 0, 0, 0.7221], ["Se", "1a", 0, 0, 0.926], ["Se", "1b", "1/3", "2/3", 0.0245], ["Se", "1b", "1/3", "2/3", 0.2219], ["Se", "1b", "1/3", "2/3", 0.4193], ["Se", "1b", "1/3", "2/3", 0.6172], ["Se", "1b", "1/3", "2/3", 0.8211]], "relaxed_in": "r²SCAN", "starting_structure": "a calculated one from the Alexandria database"}, "ground_state": {"method": "r²SCAN", "program": "dft", "energy_above_hull_meV_per_atom": 9, "magnetic_order": "antiferromagnetic"}, "notes_on_the_results": {"notes": ["Every transition is moved up by 0.73 eV, which makes the least direct gap 2.34 eV, as in HSE06. That is also its band gap.", "The transition across r²SCAN's least direct gap is weak: its Kane energy 2|p|²/m is 0.60 eV, as a mean over polarisations (0.91 across c and 0.00 along c). The first transition at that point whose mean Kane energy is 1 eV or more lies 0.41 eV higher.", "Direct absorption that is under 1 per μm, but can still matter in a thick piece, begins at the least direct gap of 2.34 eV.", "Some polarisation reaches 1 per μm at 2.65 eV, and at 2.78 eV all of them do, a spread of 0.13 eV. By axis, it is first reached at 2.74 eV across c and 2.78 eV along c.", "Up to 9 eV, the mean ε₂, smoothed by 0.1 eV, has peaks of 9.9 at 6.4 eV and 9.0 at 7.6 eV.", "The mean index rises by 0.1425 from 656 to 486 nm, for an Abbe number of 11.0, which doesn't count, since the crystal absorbs at or near those wavelengths.", "Sunlight (AM1.5G) offers 8.3 mA/cm² above the band gap of 2.34 eV, of which a film 500 nm thick on a mirror, with no reflection at its front, absorbs 4.4. With only the radiative loss of a perfect absorber with that gap, a film's efficiency would be 8.2%.", "The order of its spins splits polarisations that the given structure makes alike, so the spread of the onsets is unsure, and the birefringence may owe something to that order.", "The remaining notes are on the crystal's structure and ground state.", "In its magnetic order, a distortion shifts atoms by up to 0.01 Å, which is averaged out in the structure that is given.", "Without a U, the gap in r²SCAN of a compound with moments on an open d shell can be several times too narrow."]}, "run_times": {"this_property": ["HSE06 single point with band energies (40 atoms, 8 k-points, bands at 1 k-point, spin-polarised): 5.7 min on 32 vCPUs (AMD EPYC).", "r²SCAN single point with independent-particle optics (40 atoms, 48 k-points, 24-point k-mesh for the optics, 477 bands, k·p interpolation between the k-points, spin-polarised): 7.7 min on 16 vCPUs (Intel Xeon).", "r²SCAN single point with independent-particle optics (40 atoms, 48 k-points, 1 k-point for the optics, 87 empty bands, spin-polarised): 9.4 min on 16 vCPUs (Intel Xeon).", "Together these used 7.6 vCPU-hours."]}}